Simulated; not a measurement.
{"formula": "RbTlIrCl6", "space_group": "P312", "property": "relaxed structure and formation energy", "method": {"name": "r²SCAN+rVV10", "program": "dft"}, "notes": ["The values with spin–orbit coupling rest on a further run, with no atom moved and the spins started along c. All the others leave it out.", "The hull is built from a list of measured and predicted phases of these elements, in the same method. Most of those were relaxed by a learned potential and then loosely by DFT, which in a few left the potential's cell as it was.", "In our tests the cohesive energies of 22 transition metals missed by 0.4 eV per atom on average, and a compound carries its elements' errors in proportion.", "Without spin–orbit coupling, which lowers free atoms of Tl, Pb, Bi and Po, the cohesive energy is too high.", "The formation energy is relative to bcc Rb, hcp Tl, fcc Ir and Cl₂ molecules.", "Our list of phases has no other structure of this formula, so none was compared.", "Its gap is called direct or indirect in the zone of the magnetic cell, which is twice as large as the crystal's primitive cell and folds its bands.", "With spin–orbit coupling a gap in r²SCAN+rVV10 is usually too narrow, so it needn't be nearer the real one than the gap without.", "r²SCAN+rVV10 can choose the wrong magnetic order, or give one to a crystal that really has none."], "caution": "Some of these results are doubtful; see the notes after them.", "structure": {"cell": {"a": 7.059, "c": 6.468}, "sites": [["Rb", "1a", 0, 0, 0], ["Tl", "1d", "1/3", "2/3", 0.5], ["Ir", "1f", "2/3", "1/3", 0.5], ["Cl", "6l", 0.3984, 0.0634, 0.71]], "relaxed_in": "r²SCAN+rVV10", "before_relaxation": {"source": "a calculated one from the Alexandria database", "space_group": "P312", "cell": {"a": 7.266, "c": 6.706}, "sites": [["Rb", "1a", 0, 0, 0], ["Tl", "1d", "1/3", "2/3", 0.5], ["Ir", "1f", "2/3", "1/3", 0.5], ["Cl", "6l", 0.4033, 0.0693, 0.7029]]}}, "values": {"formation_energy_eV_per_atom": -1.159, "energy_above_hull_meV_per_atom": 107, "cohesive_energy_eV_per_atom": 3.23, "band_gap_eV": 0.28, "gap_is_direct": false, "least_direct_gap_eV": 0.31, "density_g_per_cm3": 4.13, "volume_Å3_per_atom": 31.01, "magnetic_order": "antiferromagnetic", "kind_of_order_is_decided_in_this_method": true, "net_moment_μB_per_formula_unit": 0.0, "formation_energy_with_spin_orbit_eV_per_atom": -1.152, "band_gap_with_spin_orbit_eV": 0.0, "dimensions_of_bonding": 3, "is_polar": false, "nearest_neighbours_Å": {"Ir–Cl": 2.33, "Tl–Cl": 2.93, "Rb–Cl": 3.22}, "neighbours": {"Rb": "6 Cl at 3.22 Å [RbCl₆ octahedron, angles 82 to 101°]", "Tl": "6 Cl at 2.93 Å", "Ir": "6 Cl at 2.33 Å [IrCl₆ octahedron]", "Cl": "1 Ir at 2.33 Å, 1 Tl at 2.93 Å and 1 Rb at 3.22 Å"}, "lowest_mixture_of_other_formulas": [{"formula": "Rb2IrCl6", "space_group": "Fm-3m", "share_of_atoms": 0.5, "formation_energy_eV_per_atom": -1.516, "structure_is_by_analogy": true}, {"formula": "Tl2IrCl6", "space_group": "Fm-3m", "share_of_atoms": 0.5, "formation_energy_eV_per_atom": -1.014, "structure_is_from": "Alexandria"}], "energy_above_that_mixture_meV_per_atom": 107}, "notes_on_the_results": {"notes": ["DFT reaches this structure both by itself and after a learned potential has taken the relaxation's first steps. No distortion of lower symmetry was looked for, except any that an order of spins or orbitals brings, so the crystal may be unstable against one.", "Through its 6 Cl, Tl shares edges with 3 Ir. Through its 6 Cl, Ir shares edges with 3 Tl. That count leaves out Rb.", "With spin–orbit coupling any gap is at most 0.05 eV.", "In r²SCAN+rVV10, a gap as narrow as this crystal's is often half the real one, or less."], "on_the_method": {"known_error": "On compounds with a large volume per atom in our tests, it missed measured formation enthalpies by 0.06 eV per atom and volumes by 1.7% on average. Its competing phases and elements may have used any of our builds. Put on one zero, their energies agreed within 0.13 meV per atom in nine of ten, but about one magnetic run in fifty ended in another state."}}, "run_times": {"relaxation_and_ground_state": ["The learned potential PET-MAD, first guess at the structure, which DFT may not use (9 atoms): 14 s on 4 vCPUs (AMD EPYC).", "r²SCAN+rVV10 single point, 5 runs (9 atoms): from 17 s (80 k-points, light settings) to 35 s (4×4×4 k-mesh, spin-polarised) on 4 vCPUs (Intel Xeon), summing to 2.3 min.", "r²SCAN+rVV10 single point, 3 runs (18 atoms, spin-polarised, light settings): from 11 s (48 k-points) to 16 s (40 k-points) on 16 vCPUs, summing to 41 s.", "r²SCAN+rVV10 relaxation, 5 runs (spin-polarised): from 15 s (9 atoms, 4×4×4 k-mesh, 5 steps) to 32 s (18 atoms, 196 k-points, 2 steps) on 16 vCPUs (Intel Xeon), summing to 1.9 min.", "r²SCAN+rVV10 single point with band energies, 4 runs (18 atoms, spin-polarised): from 13 s (32 k-points, bands at 12 k-points) to 74 s (196 k-points, bands at 46 k-points) on 16 vCPUs (Intel Xeon), summing to 2.9 min.", "r²SCAN+rVV10+SOC single point with band energies (18 atoms, 32 k-points, bands at 12 k-points): 26 s on 16 vCPUs (Intel Xeon).", "Together these used 1.7 vCPU-hours."]}}